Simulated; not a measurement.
{"formula": "YMg2Sb2", "space_group": "P-3m1", "property": "relaxed structure and formation energy", "method": {"name": "r²SCAN+rVV10", "program": "dft"}, "notes": ["A learned potential took the relaxation's first steps, and DFT finished it. No distortion of lower symmetry was looked for, except any that an order of spins or orbitals brings, so the crystal may be unstable against one.", "The values with spin–orbit coupling rest on a further run, with no atom moved. All the others leave it out.", "The hull is built from a list of measured and predicted phases of these elements, in the same method. Most of those were relaxed by a learned potential and then loosely by DFT, which in a few left the potential's cell as it was.", "In our tests the cohesive energies of 22 transition metals missed by 0.4 eV per atom on average, and a compound carries its elements' errors in proportion.", "The states at the Fermi level are averaged over about 0.1 eV.", "The formation energy is relative to hcp Y (ferromagnetic in r²SCAN+rVV10, unlike the real metal; the moments lower that metal by about 40 meV per Y atom), hcp Mg and rhombohedral Sb.", "Our list of phases has no other structure of this formula, so none was compared."], "values": {"formation_energy_eV_per_atom": -0.74, "energy_above_hull_meV_per_atom": 68, "cohesive_energy_eV_per_atom": 3.45, "band_gap_eV": 0.0, "states_at_fermi_level_per_eV_per_atom": 0.34, "unenhanced_sommerfeld_coefficient_mJ_per_K2_per_mol_of_atoms": 0.81, "density_g_per_cm3": 4.72, "volume_Å3_per_atom": 26.8, "magnetic_order": "none", "formation_energy_with_spin_orbit_eV_per_atom": -0.739, "band_gap_with_spin_orbit_eV": 0.0, "states_at_fermi_level_with_spin_orbit_per_eV_per_atom": 0.34, "dimensions_of_bonding": 3, "is_polar": false, "nearest_neighbours_Å": {"Mg–Sb": 2.8, "Y–Sb": 3.19}, "neighbours": {"Y": "6 Sb at 3.19 Å and 6 Mg at 3.72 Å", "Mg": "4 Sb (3 at 2.80 and 1 at 2.90 Å), 3 Mg at 3.36 Å and 3 Y at 3.72 Å", "Sb": "4 Mg (3 at 2.80 and 1 at 2.90 Å) and 3 Y at 3.19 Å"}, "lowest_mixture_of_other_formulas": [{"formula": "Mg3Sb2", "space_group": "Ia-3", "share_of_atoms": 0.5, "formation_energy_eV_per_atom": -0.492, "structure_is_from": "the Materials Project"}, {"formula": "YSb", "space_group": "Fm-3m", "share_of_atoms": 0.4, "formation_energy_eV_per_atom": -1.405, "structure_is_from": "the Materials Project"}, {"formula": "Mg", "share_of_atoms": 0.1}], "energy_above_that_mixture_meV_per_atom": 68}, "structure": {"cell": {"a": 4.624, "c": 7.239}, "sites": [["Y", "1a", 0, 0, 0], ["Mg", "2d", "1/3", "2/3", 0.3587], ["Sb", "2d", "1/3", "2/3", 0.7588]], "relaxed_in": "r²SCAN+rVV10", "before_relaxation": {"source": "a calculated one from the Alexandria database", "space_group": "P-3m1", "cell": {"a": 4.685, "c": 7.239}, "sites": [["Y", "1a", 0, 0, 0], ["Mg", "2d", "1/3", "2/3", 0.3566], ["Sb", "2d", "1/3", "2/3", 0.761]]}}, "notes_on_the_results": {"notes": ["The Mg₃Sb₂ in the mixture lies 7 meV per atom below its usual form, which is in space group P-3m1 (COD 1539534).", "No lower state came from starting with parallel or opposed spins."], "on_the_method": {"known_error": "On compounds with a large volume per atom in our tests, it missed measured formation enthalpies by 0.06 eV per atom and volumes by 1.7% on average. Its competing phases and elements may have used any of our builds. Put on one zero, their energies agreed within 0.13 meV per atom in nine of ten, but about one magnetic run in fifty ended in another state."}}, "run_times": {"relaxation_and_ground_state": ["The learned potential PET-MAD, first guess at the structure, which DFT may not use (5 atoms): 14 s on 4 vCPUs (AMD EPYC).", "r²SCAN+rVV10 single point, 6 runs: from 5 s (5 atoms, 288 k-points, light settings) to 12 s (10 atoms, 144 k-points, spin-polarised, light settings) on 4 vCPUs (Intel Xeon), summing to 57 s.", "r²SCAN+rVV10 single point, 2 runs (10 atoms, 144 k-points, spin-polarised, light settings): 7 to 12 s each on 16 vCPUs (Intel Xeon).", "r²SCAN+rVV10 relaxation (5 atoms, 320 k-points, 5 steps): 15 s on 4 vCPUs (Intel Xeon).", "r²SCAN+rVV10 single point with band energies (5 atoms, 450 k-points, bands at 190 k-points): 10 s on 16 vCPUs (Intel Xeon).", "r²SCAN+rVV10 single point with density of states (5 atoms, 196 k-points, 1,568-point k-mesh for the density of states): 12 s on 4 vCPUs (Intel Xeon).", "r²SCAN+rVV10+SOC single point with density of states (5 atoms, 196 k-points, 1,568-point k-mesh for the density of states): 12 s on 16 vCPUs (Intel Xeon).", "Together these used 17 vCPU-minutes."]}}